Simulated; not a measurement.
{"formula": "La2CuCoO6", "space_group": "R-3", "property": "surface energy and band edges", "of": {"face": "(1 0 -1 1)", "termination": "half a plane of Co, with O at 0.86 Å beneath it as cut"}, "method": {"name": "r²SCAN+U (U = 2.3 eV on Co) on a slab", "program": "dft"}, "notes": ["The cut leaves half of one plane on each side, and a face that ends in a whole plane can have very different values.", "The cut breaks 15.5 La–O (2.44 to 2.74 Å) and 11.6 Co–O (1.96 Å) bonds per nm², for the two new faces together.", "In the slab, the orbitals that have a U started from the crystal's own filling. The free atoms were slightly shaken. The outer ions' other fillings weren't searched, and one may lie lower.", "The slab is bare and stoichiometric. A learned potential (PET-OMat) chose its cut and starting positions, from which r²SCAN+U relaxed it.", "The remaining notes are on the crystal's structure and ground state.", "r²SCAN binds monovalent Cu in oxides too weakly against divalent Cu and the metal, by about 0.1 eV for each Cu atom in our test against measurement. So it makes Cu₂O unstable against CuO and Cu, though the real one is stable.", "r²SCAN+U can choose the wrong magnetic order, or give one to a crystal that really has none."], "caution": "Some of these results are doubtful; see the notes after them.", "structure": {"cell": {"a": 5.54, "c": 13.146}, "sites": [["La", "6c", 0, 0, 0.2498], ["Cu", "3a", 0, 0, 0], ["Co", "3b", 0, 0, 0.5], ["O", "18f", -0.0001, 0.4405, 0.2491]], "relaxed_in": "r²SCAN+U (U = 2.3 eV on Co)", "starting_structure": "a calculated one from the Alexandria database", "slab": {"atoms": 60, "thickness_A": 13.5, "surface_cell": {"a": 5.54, "b": 9.33, "gamma": 90.0}}}, "values": {"surface_energy_J_per_m2": null, "ionisation_energy_eV": null, "electron_affinity_eV": null}, "ground_state": {"method": "r²SCAN+U", "program": "dft", "energy_above_hull_meV_per_atom": 3, "magnetic_order": "ferrimagnetic"}, "notes_on_the_results": {"notes": ["The slab, or the cell that it's set against, may not have kept the crystal's state of spins and orbitals. So its figures are unreliable, and none is given as a value.", "The remaining notes are on the crystal's structure and ground state.", "The crystal has moments on Cu, which has no U, and in our tests on such compounds the gap in r²SCAN+U was typically a third of HSE06's."], "on_the_method": {"known_error": "None applies, since it gives no value."}}, "run_times": {"this_property": ["The learned potential PET-OMat, first guess at the structure, which DFT may not use (10 atoms): 10 s on 4 vCPUs (AMD EPYC).", "The learned potential PET-OMat, screening and relaxations of candidate slabs, 3 runs (at most 96 atoms): from 93 s (1 face) to 3.8 min (13 faces) on 16 vCPUs, summing to 7.2 min.", "r²SCAN+U relaxation in a fixed cell, 6 runs (spin-polarised): from 50 s (10 atoms, 312 k-points, 5 steps) to 10 min (60 atoms, 12 k-points, cell with vacuum, 14 steps) on 16 vCPUs (AMD EPYC), summing to 19 min.", "r²SCAN+U single point, 5 runs (spin-polarised): from 25 s (20 atoms, 192 k-points) to 2.7 min (60 atoms, 24 k-points, cell with vacuum) on 16 vCPUs (AMD EPYC), summing to 5.5 min.", "r²SCAN+U single point (10 atoms, 312 k-points, spin-polarised): 65 s on 4 vCPUs (Intel Xeon).", "r²SCAN+U single point with band energies, 2 runs (10 atoms, bands at 1 k-point, spin-polarised): 15 s (4×4×4 k-mesh) and 22 s (162 k-points) on 4 vCPUs (Intel Xeon).", "HSE06 single point with band energies (10 atoms, 4×4×4 k-mesh, bands at 1 k-point, spin-polarised): 33 s on 16 vCPUs (AMD EPYC).", "Together these used 8.8 vCPU-hours.", "These runs were for 3 cuts of its faces together."]}}